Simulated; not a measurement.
{"formula": "Na3Ce2SmS6", "space_group": "C2/m", "property": "refractive index and optical absorption", "method": {"name": "r²SCAN by independent particles, moved to HSE06's gap, without excitons, local fields, phonons or spin–orbit coupling", "program": "our DFT code", "known_error": "We have no test on magnets or with 4f electrons held in the core, and in our tests on 54 other crystals with direct gaps over 1.2 eV, it missed the refractive index measured below the gap by 3% on average."}, "notes": ["Spin–orbit coupling, which is left out, splits a partly filled f shell, and may change the gap and this spectrum markedly.", "The onsets share the error of HSE06's gap. We have no test on such magnets, and in our tests on 44 magnetic insulators of 3d metals HSE06 missed the measured gap by 0.7 eV on average.", "Coordinates of k are in the reciprocal axes of the conventional cell.", "The remaining notes are on the crystal's structure and ground state.", "Sm is calculated as trivalent, with its 4f electrons held in the core, so their moment and levels are left out. Its PAW file is pslibrary's, regenerated with an added f projector that was set by agreement with VASP.", "r²SCAN leaves the 4f electron of trivalent Ce at the Fermi level, which can make an insulator a metal. A partly filled 4f shell has several states in r²SCAN, and a calculation can end in one that is up to 0.1 eV per atom above the lowest. Sm's empty 4f level may really lie below the conduction band, and narrow the gap.", "Beside the open 4f shell of trivalent Ce, Eu or Yb, the gap in r²SCAN usually opens at the 4f levels, and was 4 to 8 times too narrow in our tests on five oxides.", "r²SCAN can choose the wrong magnetic order, or give one to a crystal that really has none."], "caution": "Some of these results are doubtful; see the notes after them.", "structure": {"cell": {"a": 7.161, "b": 12.404, "c": 7.039, "beta": 109.82}, "sites": [["Na", "2a", 0, 0, 0], ["Na", "4g", 0, 0.3337, 0], ["Ce", "4h", 0, 0.1667, 0.5], ["Sm", "2d", 0, 0.5, 0.5], ["S", "4i", 0.2492, 0, 0.7336], ["S", "8j", 0.2424, 0.3356, 0.7344]], "relaxed_in": "r²SCAN", "starting_structure": "a calculated one from the Alexandria database"}, "values": {"refractive_index_at_long_wavelengths": 2.07, "electronic_permittivity": 4.28, "refractive_index_at_589_nm": 2.13, "refractive_index_at_589_nm_by_polarisation": {"perpendicular to the ab plane": 2.05, "along a": 2.18, "along b": 2.18}, "birefringence_at_long_wavelengths": 0.112, "birefringence_at_589_nm": 0.132, "abbe_number": 20, "onset_of_direct_absorption_at_1_per_μm_eV": 2.92, "onset_above_band_gap_eV": 0.06, "onset_of_direct_absorption_at_10_per_μm_eV": 5.37, "direct_absorption_at_589_nm_per_μm": 0, "efficiency_of_an_ideal_solar_cell_0.5_μm_thick_by_direct_absorption_percent": 4.9}, "ground_state": {"method": "r²SCAN", "program": "our DFT code", "energy_above_hull_meV_per_atom": 1, "magnetic_order_without_the_4f_moments_of_Sm": "ferromagnetic", "kind_of_order_is_decided_in_this_method": false}, "notes_on_the_results": {"notes": ["Every transition is moved up by 2.08 eV, which makes the least direct gap 2.89 eV, as in HSE06. The band gap in HSE06 is 2.86 eV, and without phonons nothing is absorbed between the two.", "The transition across r²SCAN's least direct gap, at the zone-boundary point k = (0, 1, 0), is weak: its Kane energy 2|p|²/m is 0.03 eV, as a mean over polarisations. The first transition at that point whose mean Kane energy is 1 eV or more lies 2.52 eV higher.", "The polarisations' onsets lie close together: their spread, from where one reaches 1 per μm to where all do, is 0.06 eV.", "Up to 10 eV, the mean ε₂, smoothed by 0.1 eV, has peaks of 0.41 at 3.1 eV, 6.4 at 6.1 eV and 8.8 at 8.8 eV.", "Sunlight (AM1.5G) offers 2.7 mA/cm² above the band gap of 2.86 eV, of which a film 500 nm thick on a mirror, with no reflection at its front, absorbs 2.1. With only the radiative loss of a perfect absorber with that gap, a film's efficiency would be 4.9%. That is as uncertain as the absorption near the edge.", "The shift exceeds the gap that it corrects, so the strength of the absorption near the edge is uncertain. Where that absorption is strong, the index is uncertain too, even at long wavelengths. In a magnet one shift for all transitions is crude, and those within an ion's own shell, which colour many such crystals, are missing. The 4f electrons of Sm are held in the core, so every transition from or to them is missing, and the real crystal can absorb light below these onsets. r²SCAN misplaces the f levels of Ce, so the transitions from or to them are unreliable.", "The remaining notes are on the crystal's structure and ground state.", "The magnetic order is undecided, since the lowest states are too close to rank with confidence.", "The gap depends on the order: in r²SCAN and on the same k-points, another state, with opposed spins and no net moment, has a gap that is 0.11 eV wider."]}, "run_times": {"this_property": ["Our DFT code, HSE06 single point with band energies (12 atoms, 3×3×3 k-mesh, bands at 5 k-points, spin-polarised): 2.6 min on 16 vCPUs (Intel Xeon).", "Our DFT code, r²SCAN single point with independent-particle optics, 2 runs (12 atoms, 135 k-points, spin-polarised): 61 s (1 k-point for the optics, 48 empty bands) and 8.9 min (84 empty bands, k·p interpolation between the k-points) on 16 vCPUs (Intel Xeon).", "Together these used 3.3 vCPU-hours."]}}